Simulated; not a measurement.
{"material": "amorphous Ti₁O₁.₂₂N₀.₅₂ on GaN", "family": "amorphous insulators on GaN and silicon carbide", "design": {"channel": "GaN", "host": "Ti", "guest": null, "share": 0.1, "nitrogen": 0.3}, "what": "one cell of amorphous Ti₁O₁.₂₂N₀.₅₂", "formula": "Ti39N20O48", "method": "Quenched from the melt with the learned potential PET-MAD, which also gave the vibrations, and relaxed with its cell in r²SCAN (our DFT code). The gap with vibrations is from one snapshot, so its difference from the gap at rest is noisy. A gap is at Γ. It passes over one filled level for every 20 anions, and up to as many empty ones that are spread over fewer than ten atoms. Our DFT code is version 0.2.0, and VASP is version 6.6.1, in our patched build r10. PET-MAD gives forces in two ways, as the gradient of its energy and by a quicker direct prediction, which needn't agree with it. This cell was quenched with the gradient, and the glasses in the method's own check against measurements with the direct forces. The optical permittivity is from r²SCAN in VASP.", "check_against_measurements": {"summary": "Barriers for holes were compared with 18 photoemission values from three groups, mostly of simple oxides on GaN. A change of insulator within one group's values was 0.63 eV off, against 1.03 eV for predicting no change, but among the metal oxides alone it was hardly better than predicting no change. Barriers for electrons failed the same check (1.6 eV off, no better than no change), and oxynitrides, the interface's own dipole and the other properties are unchecked.", "properties": {"barrier for holes": {"bar": "missed, with an error in a change of 0.63 eV, where 0.5 was allowed and predicting no change gives 1.03", "least_change_taken_as_resolved": "0.65 eV"}}, "failed": {"barrier for electrons": "an error in a change of 1.63 eV, against a bar of 0.50 and 1.60 for predicting no change"}}, "known_limit": "Against 12 measured cases on GaN and SiC, ten of this method's conduction edges were within about 0.8 eV, as often high as low. MgO's was about 3 eV too low, and that of an oxide of Al and Ti 1.5 eV too high. So a change in the barrier for electrons between insulators was no better than predicting none.", "caveats": ["By our own rule, a cell is partly crystallised if its cations' strongest Bragg peak is over half a perfect crystal's. Glassy ones have 0.15 to 0.4 of it, and some lie between.", "The hybrid's gaps of these glasses can miss those of real films by about 2 eV either way. Silica's is 9.9 eV against a measured 8.9 (Afanas'ev and Stesmans, 2000), and MgO's barriers on GaN are 2.3 eV for holes and 0.1 for electrons, against a measured 1.2 and 2.8 (Supardan and colleagues, 2019)."], "quench_ps": 14.1, "partly_crystallised": false, "density_g_cm3": 3.546, "optical_permittivity_zz": 5.762, "gap_ev": {"r2scan": 2.29, "hse06": 3.186, "dielectric_dependent_pbe0": 3.33, "dielectric_dependent_pbe0_with_vibrations": 3.059}, "cations": {"Ti": {"anions_around": 5.179, "median_bond_angstrom": 1.939}}, "largest_force_left_ev_angstrom": 0.049, "structure_from_learned_potential": {"lattice_angstrom": [[11.101, 0.0, 0.0], [0.0, 11.101, 0.0], [0.0, 0.0, 11.101]], "sites_fractional": [["O", 0.3051, 0.3369, 0.6135], ["O", 0.2667, 0.6573, 0.5961], ["O", 0.4636, 0.9896, 0.277], ["N", 0.5906, 0.3376, 0.0586], ["N", 0.1415, 0.4218, 0.0223], ["O", 0.7205, 0.5341, 0.6424], ["Ti", 0.9969, 0.5736, 0.3821], ["Ti", 0.2036, 0.7816, 0.3099], ["Ti", 0.2233, 0.0918, 0.8448], ["Ti", 0.7467, 0.3247, 0.0034], ["Ti", 0.7181, 0.7677, 0.1741], ["Ti", 0.5994, 0.2727, 0.3995], ["Ti", 0.427, 0.6809, 0.5063], ["N", 0.0972, 0.4615, 0.4805], ["O", 0.1394, 0.9026, 0.603], ["O", 0.6424, 0.9197, 0.1779], ["Ti", 0.6432, 0.0106, 0.3323], ["O", 0.0061, 0.9592, 0.4033], ["O", 0.6098, 0.775, 0.7559], ["Ti", 0.2319, 0.4817, 0.5854], ["O", 0.0338, 0.7006, 0.7147], ["O", 0.7116, 0.2201, 0.7168], ["Ti", 0.4265, 0.6795, 0.203], ["Ti", 0.9588, 0.472, 0.0878], ["O", 0.7238, 0.7415, 0.0138], ["O", 0.8834, 0.7558, 0.2129], ["N", 0.9493, 0.6012, 0.9795], ["O", 0.7909, 0.9187, 0.3509], ["N", 0.3269, 0.9629, 0.8299], ["Ti", 0.4538, 0.2861, 0.9679], ["Ti", 0.8674, 0.2385, 0.4909], ["Ti", 0.6956, 0.5205, 0.4623], ["O", 0.1032, 0.8729, 0.2028], ["Ti", 0.9918, 0.7287, 0.8772], ["O", 0.2815, 0.2247, 0.9331], ["N", 0.8376, 0.576, 0.4158], ["N", 0.7567, 0.0982, 0.4961], ["N", 0.2395, 0.6689, 0.1986], ["Ti", 0.6321, 0.1139, 0.6202], ["O", 0.2358, 0.9499, 0.3762], ["O", 0.3788, 0.5178, 0.4684], ["N", 0.3838, 0.7644, 0.3641], ["Ti", 0.4764, 0.9592, 0.1067], ["Ti", 0.9416, 0.9022, 0.2517], ["O", 0.3305, 0.0537, 0.539], ["O", 0.4927, 0.1125, 0.0391], ["O", 0.7492, 0.1232, 0.9672], ["N", 0.0377, 0.4896, 0.2387], ["Ti", 0.766, 0.3745, 0.6849], ["O", 0.1791, 0.2005, 0.4458], ["O", 0.5232, 0.2171, 0.5624], ["Ti", 0.5495, 0.7354, 0.9342], ["O", 0.7662, 0.4143, 0.8593], ["O", 0.0849, 0.2802, 0.8399], ["Ti", 0.8644, 0.9666, 0.5022], ["N", 0.5968, 0.4292, 0.3284], ["O", 0.1377, 0.1758, 0.1618], ["O", 0.1629, 0.1176, 0.6918], ["O", 0.657, 0.1642, 0.2861], ["N", 0.4361, 0.7842, 0.067], ["N", 0.6042, 0.6566, 0.2189], ["Ti", 0.7281, 0.712, 0.6682], ["N", 0.4183, 0.5088, 0.1716], ["N", 0.7789, 0.4734, 0.0907], ["O", 0.9211, 0.3202, 0.6431], ["O", 0.5766, 0.0112, 0.7385], ["O", 0.5951, 0.5791, 0.9432], ["Ti", 0.3519, 0.2179, 0.5111], ["Ti", 0.4528, 0.8779, 0.7422], ["Ti", 0.225, 0.3974, 0.8698], ["Ti", 0.1062, 0.3397, 0.3598], ["N", 0.4034, 0.7472, 0.8391], ["O", 0.4168, 0.8355, 0.5853], ["Ti", 0.7711, 0.583, 0.9425], ["Ti", 0.6002, 0.0802, 0.9053], ["O", 0.3791, 0.426, 0.9094], ["Ti", 0.6018, 0.4872, 0.1627], ["O", 0.9781, 0.1062, 0.5604], ["Ti", 0.1405, 0.0196, 0.1151], ["O", 0.5602, 0.9865, 0.4769], ["N", 0.0887, 0.0658, 0.9584], ["O", 0.5909, 0.6613, 0.5133], ["Ti", 0.2195, 0.5005, 0.163], ["Ti", 0.1489, 0.0389, 0.5004], ["O", 0.9477, 0.268, 0.3575], ["Ti", 0.4052, 0.4245, 0.3278], ["O", 0.1824, 0.4896, 0.743], ["N", 0.4283, 0.2621, 0.3695], ["O", 0.814, 0.8409, 0.5956], ["O", 0.911, 0.876, 0.9147], ["O", 0.9294, 0.2953, 0.0444], ["O", 0.5216, 0.2198, 0.8425], ["O", 0.9375, 0.0126, 0.1304], ["Ti", 0.0103, 0.1903, 0.7171], ["O", 0.8184, 0.6732, 0.7996], ["O", 0.089, 0.7184, 0.4237], ["O", 0.2952, 0.9667, 0.079], ["Ti", 0.1262, 0.7458, 0.5955], ["Ti", 0.4018, 0.9352, 0.4289], ["Ti", 0.2983, 0.8289, 0.9432], ["N", 0.2461, 0.3843, 0.2783], ["N", 0.7294, 0.3454, 0.5092], ["O", 0.9145, 0.0978, 0.7999], ["Ti", 0.0866, 0.2524, 0.0181], ["O", 0.1445, 0.7712, 0.9292], ["O", 0.569, 0.9227, 0.9495], ["Ti", 0.9071, 0.0272, 0.9543]]}, "structure_after_r2scan": {"lattice_angstrom": [[11.009, -0.033, -0.027], [-0.033, 11.23, -0.232], [-0.027, -0.232, 11.046]], "sites_fractional": [["O", 0.3119, 0.3376, 0.6201], ["O", 0.2731, 0.6529, 0.6078], ["O", 0.4618, 0.9852, 0.282], ["N", 0.5922, 0.3404, 0.0629], ["N", 0.1402, 0.4236, 0.0224], ["O", 0.7234, 0.5309, 0.6418], ["Ti", 0.0069, 0.5616, 0.3894], ["Ti", 0.2, 0.7804, 0.3106], ["Ti", 0.2189, 0.0929, 0.8491], ["Ti", 0.7469, 0.3328, 0.0016], ["Ti", 0.7158, 0.7737, 0.1705], ["Ti", 0.5978, 0.2755, 0.3946], ["Ti", 0.4281, 0.6808, 0.5112], ["N", 0.1056, 0.4466, 0.4807], ["O", 0.1407, 0.9021, 0.6116], ["O", 0.6409, 0.9247, 0.1739], ["Ti", 0.644, 0.0108, 0.3342], ["O", 0.0058, 0.9445, 0.407], ["O", 0.6075, 0.7771, 0.7559], ["Ti", 0.2348, 0.478, 0.5919], ["O", 0.0305, 0.6931, 0.7017], ["O", 0.7155, 0.2212, 0.7065], ["Ti", 0.4277, 0.6841, 0.2029], ["Ti", 0.9558, 0.4852, 0.0817], ["O", 0.717, 0.743, 0.0086], ["O", 0.8824, 0.7576, 0.1989], ["N", 0.9481, 0.6034, 0.9683], ["O", 0.7875, 0.9117, 0.3462], ["N", 0.322, 0.9655, 0.8349], ["Ti", 0.4545, 0.2861, 0.9699], ["Ti", 0.8684, 0.2341, 0.4875], ["Ti", 0.7024, 0.5176, 0.4641], ["O", 0.1056, 0.8758, 0.2031], ["Ti", 0.984, 0.7268, 0.8668], ["O", 0.2806, 0.2248, 0.9389], ["N", 0.8451, 0.5735, 0.4184], ["N", 0.759, 0.094, 0.4902], ["N", 0.2444, 0.6769, 0.1907], ["Ti", 0.632, 0.1086, 0.6161], ["O", 0.2364, 0.9425, 0.3848], ["O", 0.3779, 0.5184, 0.4697], ["N", 0.3847, 0.7585, 0.3688], ["Ti", 0.4736, 0.9619, 0.1079], ["Ti", 0.9425, 0.8999, 0.2475], ["O", 0.3361, 0.0554, 0.5445], ["O", 0.4926, 0.1142, 0.0426], ["O", 0.7506, 0.1215, 0.9667], ["N", 0.0401, 0.517, 0.2282], ["Ti", 0.769, 0.3746, 0.6817], ["O", 0.1864, 0.193, 0.4455], ["O", 0.5296, 0.2168, 0.556], ["Ti", 0.544, 0.736, 0.9303], ["O", 0.7636, 0.4147, 0.8555], ["O", 0.0834, 0.2746, 0.8457], ["Ti", 0.8623, 0.9598, 0.4999], ["N", 0.5968, 0.4317, 0.3295], ["O", 0.1322, 0.182, 0.1724], ["O", 0.1646, 0.1189, 0.6914], ["O", 0.6522, 0.1614, 0.2855], ["N", 0.436, 0.7868, 0.0671], ["N", 0.6071, 0.6612, 0.2215], ["Ti", 0.7213, 0.7136, 0.6629], ["N", 0.4203, 0.5125, 0.1749], ["N", 0.7762, 0.4847, 0.0849], ["O", 0.9248, 0.3169, 0.6415], ["O", 0.5773, 0.0136, 0.7384], ["O", 0.5908, 0.5815, 0.9246], ["Ti", 0.3588, 0.2177, 0.5151], ["Ti", 0.4511, 0.8841, 0.7489], ["Ti", 0.2236, 0.3936, 0.8692], ["Ti", 0.1178, 0.3142, 0.3621], ["N", 0.397, 0.7524, 0.8351], ["O", 0.414, 0.8375, 0.5881], ["Ti", 0.7641, 0.5862, 0.933], ["Ti", 0.5992, 0.079, 0.9092], ["O", 0.3802, 0.4208, 0.909], ["Ti", 0.6015, 0.4912, 0.1706], ["O", 0.9817, 0.1025, 0.5576], ["Ti", 0.1365, 0.0253, 0.1212], ["O", 0.5634, 0.9827, 0.4807], ["N", 0.0864, 0.0704, 0.9645], ["O", 0.5953, 0.6615, 0.5213], ["Ti", 0.2148, 0.5069, 0.1632], ["Ti", 0.1511, 0.0312, 0.515], ["O", 0.9526, 0.2659, 0.3554], ["Ti", 0.4012, 0.4259, 0.3271], ["O", 0.1784, 0.4871, 0.7489], ["N", 0.4245, 0.2669, 0.3699], ["O", 0.8057, 0.8422, 0.5952], ["O", 0.9098, 0.8771, 0.9104], ["O", 0.927, 0.3031, 0.0488], ["O", 0.5265, 0.218, 0.8454], ["O", 0.938, 0.012, 0.1318], ["Ti", 0.0073, 0.1875, 0.7171], ["O", 0.8169, 0.6754, 0.796], ["O", 0.0979, 0.708, 0.4286], ["O", 0.2919, 0.9714, 0.0824], ["Ti", 0.1353, 0.7436, 0.5993], ["Ti", 0.4032, 0.9304, 0.4338], ["Ti", 0.2924, 0.8317, 0.9444], ["N", 0.2411, 0.3892, 0.2719], ["N", 0.7353, 0.3452, 0.5018], ["O", 0.915, 0.0925, 0.7969], ["Ti", 0.0843, 0.2577, 0.0268], ["O", 0.1399, 0.7758, 0.9189], ["O", 0.5601, 0.9232, 0.9442], ["Ti", 0.9065, 0.0273, 0.9532]]}, "run_times": ["r²SCAN and HSE06 on the channel's crystal in our DFT code (4 atoms): 11 s on 16 vCPUs (Intel Xeon).", "melt and quench of the insulator on the channel with PET-MAD, 10 runs (291 atoms): 751 to 1,972 s each on 16 vCPUs (AMD EPYC, Intel Xeon).", "r²SCAN relaxation of the stack in our DFT code, 10 runs (381 atoms): 341 to 791 s each on 16 vCPUs (AMD EPYC).", "melt, quench and vibrations of the glass with PET-MAD, on its energy's gradient, 6 runs (107 atoms): 3,206 to 3,387 s each on 4 vCPUs (AMD EPYC).", "r²SCAN relaxation of the glass in our DFT code, 6 runs (107 atoms): 161 to 536 s each on 16 vCPUs (AMD EPYC, Intel Xeon).", "levels of the glass in our DFT code, once with HSE06 and twice with dielectric-dependent PBE0, 6 runs (107 atoms): 303 to 820 s each on 16 vCPUs (AMD EPYC, Intel Xeon)."]}